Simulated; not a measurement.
{"formula": "Fr2CaBr2Cl2", "space_group": "I4/mmm", "property": "spin–orbit splittings at the band edges", "method": {"name": "r²SCAN with spin–orbit coupling", "program": "dft", "known_error": "In our tests on 11 semiconductors with no atom heavier than tellurium, r²SCAN's split-off energies were typically 5% under the measured ones (in Carrier and Wei, arXiv:cond-mat/0403409), while its gaps are usually too narrow, and its spin splittings have had only one test against measurement (Sakano et al., arXiv:1205.3005)."}, "notes": ["The bands, and so the gap, were made self-consistent with spin–orbit coupling, with no atom moved.", "The crystal has an inversion, which with time reversal keeps every level twofold, so no band's spins are split.", "Coordinates of k are in the reciprocal axes of the conventional cell.", "The remaining notes are on the crystal's structure and ground state.", "Nearly all the compounds of Fr from which the hull is built are copies of like elements' compounds, so a missing competing phase is likelier than usual.", "The gap of a halide in r²SCAN+rVV10 is typically 25 to 35% too narrow, by our tests.", "With spin–orbit coupling a gap in r²SCAN+rVV10 is usually too narrow, so it needn't be nearer the real one than the gap without."], "structure": {"cell": {"a": 5.394, "c": 18.174}, "sites": [["Fr", "4e", 0, 0, 0.36], ["Ca", "2a", 0, 0, 0], ["Br", "4e", 0, 0, 0.1587], ["Cl", "4c", 0, 0.5, 0]], "relaxed_in": "r²SCAN+rVV10", "starting_structure": "a guess, made by putting other elements into another crystal's structure, with its cell estimated from like compounds, by learned potentials and a fit to DFT's volumes"}, "values": {"r²SCAN_gap_without_the_coupling_eV": 5.16, "r²SCAN_gap_with_the_coupling_eV": 5.02, "valence_top_at": "zone-boundary point k = (0, 0, 1)", "conduction_bottom_at": "Γ", "valence_spin_splitting_meV": 0, "valence_spin_splitting_coefficient_α_eV_Å": 0, "conduction_spin_splitting_meV": 0, "conduction_spin_splitting_coefficient_α_eV_Å": 0}, "ground_state": {"method": "r²SCAN+rVV10", "program": "dft", "energy_above_hull_meV_per_atom": 0, "magnetic_order": "none"}, "notes_on_the_results": {"notes": ["Without the coupling, the valence edge at the zone-boundary point k = (0.5, 0.5, 0) has three levels within 123 meV. With it, the second pair of levels there lies 87 meV lower than the first, and the third 177 meV lower. The closest fit to one threefold level has a split-off energy of 105 meV. That doesn't count as a value, since without the coupling another level lies only 65 meV beyond them, and may be among those pairs.", "Without the coupling, the conduction edge isn't a threefold level that lies clear of the other bands, so it gets no split-off energy."]}, "run_times": {"this_property": ["r²SCAN single point, 2 runs (7 atoms): 8 s (36 k-points) and 12 s (147 k-points) on 4 vCPUs (Intel Xeon).", "r²SCAN single point with band energies, 3 runs (7 atoms, 36 k-points): from 10 s (bands at 10 k-points) to 20 s (bands at 50 k-points) on 4 vCPUs (Intel Xeon), summing to 41 s.", "r²SCAN+SOC single point with band energies (7 atoms, 36 k-points, with a search for the band edges over many further k-points): 77 s on 16 vCPUs (Intel Xeon).", "Together these used 25 vCPU-minutes."]}}